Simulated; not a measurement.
{"formula": "BiCdSe2I", "space_group": "C2/m", "property": "Seebeck coefficient against doping and temperature", "of": {"carriers": "electrons"}, "method": {"name": "Boltzmann equation at a constant relaxation time, on HSE06's bands with spin–orbit coupling, as our own script fitted them to its levels and r²SCAN's", "program": "The DFT code and BoltzTraP2 26.3.1", "known_error": "In our only tests with gaps over 1 eV in r²SCAN, on three oxides and TiCoSb, whose gaps reach 2.2 eV, it fell short of all 14 measured coefficients, typically by a third. Our checks add no k-points between the lines that a note describes, so a value can occasionally be off by several times what they show, above all where many bands cross near an edge, as in a supercell."}, "notes": ["Each mass is that of one parabolic band with as many electrons and the same conductivity or Seebeck coefficient.", "While one sign of carrier conducts, the coefficient depends on how the relaxation time changes with energy, and not on its length. The second set of values has scattering in proportion to the density of states, which in doped crystals missed measurements by more, nearly always falling short, and sometimes had the wrong sign.", "The highest power factor is sought among the dopings of 10¹⁷ to 10²¹ per cm³ that give the coefficient the carriers' own sign, and leave the Fermi level within 0.5 eV of the gap.", "Doping only moves the Fermi level in the static crystal's bands, which is crude at 10²¹ per cm³. Phonon drag and polarons are left out, and whether the crystal can be so doped or so heated isn't calculated.", "The remaining notes are on the crystal's structure and ground state.", "Without spin–orbit coupling, the gap in r²SCAN+rVV10 of a compound of Pb, Bi or Po can be far wider than the real one, as it is in PbTe and Bi₂Te₃.", "With spin–orbit coupling a gap in r²SCAN+rVV10 is usually too narrow, so it needn't be nearer the real one than the gap without."], "caution": "Some of these results are doubtful; see the notes after them.", "structure": {"cell": {"a": 13.636, "b": 4.193, "c": 10.19, "beta": 91.44}, "sites": [["Bi", "4i", 0.2846, 0, 0.1874], ["Cd", "2a", 0, 0, 0], ["Cd", "2c", 0, 0, 0.5], ["Se", "4i", 0.0795, 0, 0.7582], ["Se", "4i", 0.3578, 0, 0.9419], ["I", "4i", 0.3602, 0, 0.5754]], "relaxed_in": "r²SCAN+rVV10", "starting_structure": "a calculated one from the Materials Project"}, "values": {"net_doping_per_cm3": [1e+18, 1e+19, 1e+20, 1e+21], "seebeck_coefficient_microvolt_per_K": {"300 K": [-500, -308, -146, -11], "600 K": [-600, -402, -211, -28], "900 K": [-638, -440, -243, -49]}, "seebeck_coefficient_with_scattering_by_density_of_states_microvolt_per_K": {"300 K": [-406, -214, -69, -21], "600 K": [-531, -335, -160, -30], "900 K": [-596, -399, -211, -39]}, "seebeck_coefficient_by_axis_microvolt_per_K": {"best conducting": {"300 K": [-513, -321, -159, -13], "600 K": [-613, -415, -223, -30], "900 K": [-647, -449, -251, -49]}, "second": {"300 K": [-458, -265, -105, 43], "600 K": [-547, -350, -159, 16], "900 K": [-589, -391, -194, -58]}, "third": {"300 K": [-477, -284, -104, null], "600 K": [-544, -346, -145, 5], "900 K": [-578, -381, -182, -42]}}, "conductivity_over_relaxation_time_1e18_per_ohm_m_s": {"300 K": [0.058, 0.57, 4.8, 26], "600 K": [0.043, 0.42, 3.9, 24], "900 K": [0.035, 0.35, 3.3, 22]}, "conductivity_over_relaxation_time_by_axis_1e18_per_ohm_m_s": {"best conducting": {"300 K": [0.12, 1.2, 11, 74], "600 K": [0.1, 1.0, 9.8, 67], "900 K": [0.089, 0.89, 8.6, 60]}, "second": {"300 K": [0.028, 0.27, 1.9, 2.2], "600 K": [0.014, 0.14, 1.1, 2.4], "900 K": [0.009, 0.089, 0.78, 2.7]}, "third": {"300 K": [0.02, 0.2, 1.4, null], "600 K": [0.011, 0.11, 0.85, 1.4], "900 K": [0.0068, 0.067, 0.57, 1.6]}}, "undoped_seebeck_coefficient_microvolt_per_K": {"900 K": -324}, "undoped_seebeck_coefficient_with_scattering_by_density_of_states_microvolt_per_K": {"900 K": -724}, "undoped_seebeck_coefficient_by_axis_microvolt_per_K": {"best conducting": {"900 K": -592}, "second": {"900 K": 514}, "third": {"900 K": 205}}, "undoped_conductivity_over_relaxation_time_1e18_per_ohm_m_s": {"900 K": 0.00061}, "undoped_conductivity_over_relaxation_time_by_axis_1e18_per_ohm_m_s": {"best conducting": {"900 K": 0.0013}, "second": {"900 K": 0.00028}, "third": {"900 K": 0.00022}}, "undoped_carriers_of_each_sign_per_cm3": {"900 K": 1.2e+16}, "fermi_level_above_the_conduction_band_bottom_eV": {"300 K": [-0.08, -0.02, 0.06, 0.26], "600 K": [-0.23, -0.11, 0.02, 0.26], "900 K": [-0.41, -0.23, -0.04, 0.25]}, "conductivity_mass_in_electron_masses": {"300 K": [0.49, 0.5, 0.58, 1.1], "600 K": [0.66, 0.67, 0.72, 1.2], "900 K": [0.81, 0.81, 0.85, 1.3]}, "seebeck_mass_in_electron_masses": {"300 K": [1.1, 1.1, 1.3, 0.37], "600 K": [1.1, 1.1, 1.1, 0.47], "900 K": [1.0, 1.0, 0.99, 0.55]}, "highest_power_factor_over_relaxation_time_1e10_W_per_m_K2_s": {"300 K": 10, "600 K": 18, "900 K": 21}, "doping_at_that_power_factor_per_cm3": {"300 K": 1e+20, "600 K": 2e+20, "900 K": 2e+20}, "seebeck_coefficient_at_that_power_factor_microvolt_per_K": {"300 K": -140, "600 K": -177, "900 K": -188}, "gap_of_these_bands_eV": 1.58}, "ground_state": {"method": "r²SCAN+rVV10", "program": "dft", "energy_above_hull_meV_per_atom": 3, "magnetic_order": "none"}, "notes_on_the_results": {"notes": ["The bands are r²SCAN's, corrected by a fit to HSE06's own levels at 36 k-points. Near the edges the fit misses a point that is left out of it by about 4 meV, on average.", "The bands have a gap of 1.58 eV, against a gap of 1.27 eV in r²SCAN with spin–orbit coupling.", "Within 0.3 eV of their bottom, the conduction bands have minima at a point near k = (0.6, 0, −0.06) (2 valleys) and at a point near k = (0.4, 0, 0.47) (2 valleys, 0.06 eV higher). Here k is in the reciprocal axes of the conventional cell. Valleys with a barrier of under 15 meV between them count as one. Where two bands cross, the interpolation can make the crossing look like a valley.", "The sums count the calculated bands' states within 1.2 eV of the band edges, with BoltzTraP2's limit on the Fermi function's argument (fd._FD_XMAX) set to 60. For the second set, our script finds the mean squared velocity at each energy in bins of 0.005 meV, on up to eight randomly shifted k-meshes.", "BoltzTraP2 interpolated the bands from 1,000 k-points that symmetry leaves distinct, and misses further points near the edges by about 1 meV. The crystal's lattice planes lie up to 10.2 Å apart, so each k-point near a band edge was put on a line of 12 across the zone, at right angles to those planes. As a check, the sums were repeated with lines of half as many, and with a Fourier series that is smoother from one line to the next, each time with other random shifts. That changes the given tables of Seebeck coefficients and conductivities by 2% or less, with a coefficient's size taken as at least 86 μV/K and at most 500. The values along an axis are null wherever it conducts under 2% as well as the best, since the fit's errors of a few meV can exceed the bands' own dispersion along it.", "The undoped values hang on the gap, and the coefficient above all on the assumption that electrons and holes have the same relaxation time. At 900 K they hold only for a perfect crystal, since a real one's defects can outnumber so few carriers. At 300 and 600 K so few carriers cross the gap that they aren't given.", "The values without an axis are for grains of all orientations side by side. In so low a symmetry the axes are the conductivity's principal ones, which are found anew at each doping and temperature. It can conduct under 5% as well along the second and along the third as it does at best, so the coefficient there is of little use."]}, "run_times": {"this_property": ["r²SCAN single point, 2 runs (10 atoms): 11 s (40 k-points) and 20 s (144 k-points) on 4 vCPUs (AMD EPYC).", "r²SCAN single point with band energies (10 atoms, 40 k-points, bands at 78 k-points): 12 s on 16 vCPUs (AMD EPYC).", "r²SCAN single point with band energies, 2 runs (10 atoms, 40 k-points): 15 s (bands at 10 k-points) and 30 s (bands at 51 k-points) on 4 vCPUs (AMD EPYC).", "r²SCAN+SOC single point with band energies, 9 runs (10 atoms, 40 k-points): from 14 s (bands at 4 k-points) to 47 s (bands at 75 k-points) on 16 vCPUs (AMD EPYC), summing to 5.2 min.", "Gaussian-process model of a hybrid's correction to the bands, 3 runs: 2 to 3 s each on 4 vCPUs (AMD EPYC), summing to 7 s.", "HSE06+SOC single point with band energies, 3 runs (10 atoms, 15 k-points, light settings): from 47 s (bands at 9 k-points) to 76 s (bands at 12 k-points) on 32 vCPUs (AMD EPYC), summing to 3.0 min.", "r²SCAN+SOC single point with band energies, 6 runs (10 atoms, 40 k-points): from 75 s to 1.8 min (both of those: bands at 85 k-points) on 16 vCPUs (Intel Xeon), summing to 9.4 min.", "BoltzTraP2, band interpolation and Boltzmann transport, 3 runs (10 atoms, 9 bands): from 10 s to 13 s (both of those: 1,000 irreducible k-points) on 4 vCPUs (AMD EPYC), summing to 34 s.", "BoltzTraP2, band interpolation and search for valleys (10 atoms, 9 bands, 497 irreducible k-points): 4 s on 4 vCPUs (AMD EPYC).", "Together these used 5.7 vCPU-hours."]}}